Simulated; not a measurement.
{"formula": "C10H14Cl2N10O", "space_group": "P2/c", "property": "band gap", "method": {"name": "HSE06, without phonons or spin–orbit coupling, but for the values that name the coupling", "program": "dft", "known_error": "In our tests on crystals of molecules or rare-gas atoms, HSE06's gap was 2 to 4.6 eV narrower than our G₀W₀'s and 3.8 narrower than one measured band gap, though 0.3 above one edge of absorption."}, "notes": ["Coordinates of k are in the reciprocal axes of the conventional cell."], "structure": {"cell": {"a": 8.583, "b": 4.793, "c": 18.949, "beta": 112.09}, "sites": [["C", "4g", 0.1177, 0.0993, 0.435], ["C", "4g", 0.2058, 0.1263, 0.5139], ["C", "4g", 0.3109, 0.2733, 0.942], ["C", "4g", 0.3081, 0.2347, 0.6312], ["C", "4g", 0.3408, 0.0533, 0.0485], ["H", "4g", 0.0579, 0.4054, 0.0818], ["H", "4g", 0.0745, 0.219, 0.1636], ["H", "4g", 0.0914, 0.3915, 0.752], ["H", "4g", 0.1152, 0.1456, 0.8449], ["H", "4g", 0.3316, 0.3363, 0.6854], ["H", "4g", 0.3436, 0.4288, 0.9082], ["H", "4g", 0.495, 0.0754, 0.3354], ["O", "2e", 0, 0.7368, 0.25], ["N", "4g", 0.0102, 0.2544, 0.1068], ["N", "4g", 0.1771, 0.1086, 0.9027], ["N", "4g", 0.1866, 0.3053, 0.5666], ["N", "4g", 0.398, 0.2543, 0.015], ["N", "4g", 0.4038, 0.02, 0.6233], ["Cl", "4g", 0.2803, 0.3079, 0.2752]], "relaxed_in": "r²SCAN+rVV10", "starting_structure": "a measured one from the Crystallography Open Database"}, "values": {"band_gap_eV": 4.45, "gap_type": "direct", "valence_top_at": "zone-boundary point k = (0.5, 0.5, 0)", "conduction_bottom_at": "zone-boundary point k = (0.5, 0.5, 0)", "least_direct_gap_eV": 4.45, "band_gap_with_spin_orbit_eV": 4.45}, "ground_state": {"method": "r²SCAN+rVV10", "program": "dft", "energy_above_hull_meV_per_atom": 119, "band_gap_eV": 3.68, "magnetic_order": "none"}, "notes_on_the_results": {"notes": ["Spin–orbit coupling doesn't change the gap in r²SCAN on this structure, and so is taken not to change HSE06's."]}, "run_times": {"this_property": ["HSE06 single point with band energies (74 atoms, 8 k-points, bands at 4 k-points): 26 s on 32 vCPUs (AMD EPYC).", "r²SCAN single point, 2 runs (74 atoms): 8 s (12 k-points) and 24 s (70 k-points) on 16 vCPUs (Intel Xeon).", "r²SCAN single point with band energies, 2 runs (74 atoms, 12 k-points): 23 s (bands at 23 k-points) and 40 s (bands at 64 k-points) on 16 vCPUs (Intel Xeon).", "r²SCAN+SOC single point with band energies (74 atoms, 12 k-points, with a search for the band edges over many further k-points): 29 s on 16 vCPUs (Intel Xeon).", "Together these used 47 vCPU-minutes.", "Of these, the runs added for a study of the band edges with spin–orbit coupling (methods run: r²SCAN, r²SCAN+SOC) used 33 vCPU-minutes.", "A calculation may also rest on runs that weren't added for it."]}}